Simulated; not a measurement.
{"formula": "Y2Ni6B", "space_group": "R-3m", "property": "plasma frequency and Fermi velocity", "method": {"name": "r²SCAN", "program": "The DFT code and BoltzTraP2 26.3.1", "known_error": "In our tests on 28 metals, its plasma frequencies missed the measured ones by 13% in the median and were mostly too high, most of all in the magnets Fe and FeSn, at 1.7 and 2.6 times the measured."}, "notes": ["BoltzTraP2 interpolated the bands from 189 irreducible k-points. The sums over the Fermi surface are at 300 K, without spin–orbit coupling. The plasma frequency is Drude's, unscreened. All electrons are taken to have one mean free path λ, which isn't calculated. Correlations that make electrons heavier are left out."], "structure": {"cell": {"a": 5.391, "c": 13.979}, "sites": [["Y", "6c", 0, 0, 0.2567], ["Ni", "18h", 0.1635, 0.8365, 0.5753], ["B", "3a", 0, 0, 0]], "relaxed_in": "r²SCAN", "starting_structure": "a calculated one from the Alexandria database"}, "values": {"plasma_frequency_eV": 2.92, "rms_fermi_velocity_1e5_m_per_s": 3.48, "resistivity_times_mean_free_path_1e-16_ohm_m2": 21.5, "lowest_plasma_frequency_eV": 2.67, "highest_plasma_frequency_eV": 3.37, "resistivity_times_mean_free_path_along_best_axis_1e-16_ohm_m2": 17.0, "resistivity_times_mean_free_path_along_worst_axis_1e-16_ohm_m2": 24.9}, "ground_state": {"method": "r²SCAN", "program": "dft", "energy_above_hull_meV_per_atom": 79, "magnetic_order": "none"}, "notes_on_the_results": {"notes": ["The plasma frequency is 2.67 eV in the ab plane and 3.37 along c, with a root mean square of 2.92. On their own k-mesh, these sums have 0.35 states per eV and atom at the Fermi level.", "The resistivity times λ is 24.9 × 10⁻¹⁶ Ω m² in the ab plane and 17.0 along c, with a harmonic mean of 21.5."]}, "run_times": {"this_property": ["r²SCAN single point with band energies (9 atoms, 432 k-points, bands at 85 k-points): 14 s on 4 vCPUs (Intel Xeon).", "r²SCAN single point with band energies, 2 runs (9 atoms, 432 k-points): 12 s (bands at 189 k-points) and 27 s (bands at 320 k-points) on 16 vCPUs (Intel Xeon).", "BoltzTraP2, band interpolation and Boltzmann transport, 2 runs (9 atoms): 2 s (5 bands, 189 irreducible k-points) and 3 s (4 bands, 85 irreducible k-points) on 4 vCPUs (AMD EPYC).", "Together these used 12 vCPU-minutes."]}}